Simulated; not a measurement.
{"material": "amorphous AlPO₄ on GaN", "family": "amorphous insulators on GaN and silicon carbide", "design": {"channel": "GaN", "host": "Al", "guest": "P", "share": 0.5, "nitrogen": 0}, "what": "one cell of amorphous AlPO₄", "formula": "Al19O76P19", "method": "Quenched from the melt with the learned potential PET-MAD, which also gave the vibrations, and relaxed with its cell in r²SCAN (our DFT code). The gap with vibrations is from one snapshot, so its difference from the gap at rest is noisy. A gap is at Γ. It passes over one filled level for every 20 anions, and up to as many empty ones that are spread over fewer than ten atoms. The optical permittivity is from r²SCAN in VASP.", "check_against_measurements": {"summary": "Barriers for holes were compared with 18 photoemission values from three groups, mostly of simple oxides on GaN. A change of insulator within one group's values was 0.63 eV off, against 1.03 eV for predicting no change, but among the metal oxides alone it was hardly better than predicting no change. Barriers for electrons failed the same check (1.6 eV off, no better than no change), and oxynitrides, the interface's own dipole and the other properties are unchecked.", "properties": {"barrier for holes": {"bar": "missed, with an error in a change of 0.63 eV, where 0.5 was allowed and predicting no change gives 1.03", "least_change_taken_as_resolved": "0.65 eV"}}, "failed": {"barrier for electrons": "an error in a change of 1.63 eV, against a bar of 0.50 and 1.60 for predicting no change"}}, "known_limit": "Against 12 measured cases on GaN and SiC, ten of this method's conduction edges were within about 0.8 eV, as often high as low. MgO's was about 3 eV too low, and that of an oxide of Al and Ti 1.5 eV too high. So a change in the barrier for electrons between insulators was no better than predicting none.", "caveats": ["By our own rule, a cell is partly crystallised if its cations' strongest Bragg peak is over half a perfect crystal's. Glassy ones have 0.15 to 0.4 of it, and some lie between.", "The hybrid's gaps of these glasses can miss those of real films by about 2 eV either way. Silica's is 9.9 eV against a measured 8.9 (Afanas'ev and Stesmans, 2000), and MgO's barriers on GaN are 2.3 eV for holes and 0.1 for electrons, against a measured 1.2 and 2.8 (Supardan and colleagues, 2019)."], "quench_ps": 13.8, "partly_crystallised": false, "density_g_cm3": 2.174, "optical_permittivity_zz": 2.093, "gap_ev": {"r2scan": 5.167, "hse06": 6.233, "dielectric_dependent_pbe0": 9.313, "dielectric_dependent_pbe0_with_vibrations": 8.807}, "cations": {"Al": {"anions_around": 4.158, "median_bond_angstrom": 1.772}, "P": {"anions_around": 4.0, "median_bond_angstrom": 1.521}}, "largest_force_left_ev_angstrom": 0.017, "structure_from_learned_potential": {"lattice_angstrom": [[12.146, 0.0, 0.0], [0.0, 12.146, 0.0], [0.0, 0.0, 12.146]], "sites_fractional": [["O", 0.4708, 0.811, 0.0135], ["Al", 0.7672, 0.532, 0.3157], ["O", 0.3666, 0.7952, 0.2134], ["O", 0.5385, 0.4101, 0.897], ["Al", 0.0483, 0.8984, 0.4105], ["O", 0.2866, 0.9791, 0.2339], ["O", 0.0998, 0.5519, 0.3337], ["O", 0.7509, 0.4701, 0.1868], ["P", 0.1921, 0.6531, 0.8067], ["O", 0.9516, 0.1992, 0.9915], ["O", 0.1773, 0.8686, 0.087], ["Al", 0.4115, 0.7065, 0.1025], ["O", 0.965, 0.5887, 0.4803], ["P", 0.3349, 0.0278, 0.6929], ["O", 0.1318, 0.6962, 0.6931], ["O", 0.3341, 0.8633, 0.4022], ["Al", 0.1624, 0.7256, 0.045], ["P", 0.1699, 0.1677, 0.8029], ["O", 0.4805, 0.2141, 0.9236], ["P", 0.8111, 0.7371, 0.6255], ["O", 0.3212, 0.9172, 0.7461], ["O", 0.1309, 0.0656, 0.136], ["O", 0.2644, 0.6717, 0.4125], ["O", 0.8014, 0.0277, 0.0633], ["O", 0.3525, 0.7608, 0.5747], ["P", 0.9257, 0.6907, 0.1561], ["O", 0.2858, 0.663, 0.0569], ["O", 0.0406, 0.8681, 0.7569], ["P", 0.0491, 0.79, 0.6617], ["O", 0.4502, 0.0619, 0.6673], ["O", 0.533, 0.1376, 0.3756], ["P", 0.6919, 0.0262, 0.1218], ["O", 0.341, 0.3634, 0.8885], ["O", 0.7311, 0.3916, 0.7647], ["O", 0.4678, 0.297, 0.7388], ["O", 0.9153, 0.6141, 0.2757], ["O", 0.8572, 0.2387, 0.7043], ["Al", 0.3868, 0.7877, 0.7149], ["P", 0.8106, 0.9504, 0.4999], ["O", 0.9103, 0.4178, 0.0722], ["O", 0.085, 0.0939, 0.7483], ["P", 0.2169, 0.0993, 0.4907], ["P", 0.8092, 0.4899, 0.0787], ["O", 0.3211, 0.452, 0.454], ["Al", 0.8534, 0.5092, 0.5369], ["Al", 0.5195, 0.1931, 0.6546], ["O", 0.4034, 0.2926, 0.3393], ["O", 0.6559, 0.8142, 0.9205], ["O", 0.7356, 0.4811, 0.9812], ["O", 0.1644, 0.2871, 0.7711], ["O", 0.7214, 0.148, 0.8827], ["Al", 0.066, 0.1076, 0.0136], ["O", 0.036, 0.7493, 0.3739], ["O", 0.5018, 0.6291, 0.1747], ["P", 0.5706, 0.8792, 0.9827], ["Al", 0.9968, 0.9935, 0.8083], ["O", 0.8621, 0.0362, 0.8025], ["O", 0.6301, 0.9129, 0.0965], ["O", 0.114, 0.3786, 0.9735], ["Al", 0.6593, 0.4772, 0.8572], ["Al", 0.2369, 0.5391, 0.365], ["O", 0.6494, 0.1501, 0.6589], ["Al", 0.6335, 0.7402, 0.7956], ["P", 0.1641, 0.9526, 0.1785], ["O", 0.3181, 0.47, 0.2617], ["O", 0.2648, 0.0195, 0.5852], ["O", 0.1744, 0.1495, 0.9268], ["O", 0.4528, 0.2413, 0.532], ["O", 0.0449, 0.6756, 0.1193], ["O", 0.309, 0.6938, 0.7932], ["O", 0.0765, 0.8454, 0.5553], ["O", 0.8249, 0.0184, 0.6011], ["P", 0.8504, 0.3585, 0.7399], ["Al", 0.8501, 0.0932, 0.9406], ["O", 0.7549, 0.786, 0.7226], ["O", 0.9384, 0.724, 0.6554], ["O", 0.7757, 0.6249, 0.5894], ["O", 0.8508, 0.6162, 0.0802], ["O", 0.9105, 0.9535, 0.4231], ["P", 0.3936, 0.4237, 0.3532], ["O", 0.5405, 0.9875, 0.9259], ["Al", 0.5427, 0.6161, 0.3077], ["Al", 0.5918, 0.1262, 0.9408], ["O", 0.2877, 0.1236, 0.7637], ["Al", 0.9789, 0.3434, 0.969], ["O", 0.6973, 0.968, 0.4474], ["Al", 0.6052, 0.0151, 0.348], ["O", 0.6776, 0.6353, 0.3364], ["O", 0.1844, 0.2082, 0.5278], ["O", 0.8819, 0.8003, 0.1739], ["O", 0.5072, 0.4733, 0.3532], ["P", 0.3737, 0.8953, 0.2815], ["O", 0.8071, 0.8185, 0.5267], ["O", 0.3324, 0.1122, 0.4149], ["P", 0.4566, 0.3228, 0.8621], ["O", 0.7033, 0.0284, 0.2454], ["O", 0.6383, 0.6034, 0.8081], ["O", 0.4685, 0.7018, 0.4092], ["O", 0.617, 0.1197, 0.0851], ["P", 0.4324, 0.195, 0.42], ["O", 0.9214, 0.3782, 0.842], ["O", 0.8026, 0.4505, 0.422], ["Al", 0.2021, 0.396, 0.8672], ["O", 0.0913, 0.9118, 0.2686], ["O", 0.9959, 0.0012, 0.9506], ["Al", 0.7732, 0.1199, 0.7185], ["O", 0.1299, 0.7067, 0.9012], ["O", 0.5215, 0.7955, 0.7333], ["O", 0.1858, 0.5293, 0.8036], ["P", 0.0085, 0.6296, 0.372], ["O", 0.487, 0.9445, 0.2951], ["O", 0.1403, 0.0214, 0.4328], ["P", 0.3598, 0.7415, 0.4532], ["O", 0.8963, 0.4325, 0.6479]]}, "structure_after_r2scan": {"lattice_angstrom": [[12.039, -0.14, -0.056], [-0.14, 11.864, 0.1], [-0.056, 0.1, 12.395]], "sites_fractional": [["O", 0.4622, 0.8235, 0.0151], ["Al", 0.7665, 0.5128, 0.32], ["O", 0.3579, 0.7885, 0.2142], ["O", 0.5471, 0.4467, 0.8649], ["Al", 0.0399, 0.8991, 0.4109], ["O", 0.2794, 0.9752, 0.2387], ["O", 0.0875, 0.5431, 0.3669], ["O", 0.7698, 0.4326, 0.2022], ["P", 0.1624, 0.6509, 0.8042], ["O", 0.9613, 0.197, 0.9806], ["O", 0.1619, 0.8602, 0.1003], ["Al", 0.4035, 0.7096, 0.0985], ["O", 0.942, 0.6146, 0.4868], ["P", 0.3555, 0.0254, 0.6916], ["O", 0.0804, 0.6723, 0.6994], ["O", 0.3425, 0.859, 0.4011], ["Al", 0.1509, 0.7186, 0.0438], ["P", 0.1882, 0.162, 0.8019], ["O", 0.5059, 0.2422, 0.9076], ["P", 0.7775, 0.7471, 0.6235], ["O", 0.3678, 0.914, 0.7472], ["O", 0.136, 0.0676, 0.1284], ["O", 0.2652, 0.6677, 0.4348], ["O", 0.8085, 0.0293, 0.0583], ["O", 0.3861, 0.7622, 0.5732], ["P", 0.9211, 0.6791, 0.1602], ["O", 0.2791, 0.6653, 0.0465], ["O", 0.0511, 0.8672, 0.7514], ["P", 0.0224, 0.7846, 0.6644], ["O", 0.4611, 0.0771, 0.6503], ["O", 0.5305, 0.1439, 0.3611], ["P", 0.6979, 0.0383, 0.1132], ["O", 0.3551, 0.3805, 0.8803], ["O", 0.7453, 0.3919, 0.7773], ["O", 0.4687, 0.3155, 0.7238], ["O", 0.9126, 0.6075, 0.2827], ["O", 0.8758, 0.2464, 0.7108], ["Al", 0.3887, 0.7686, 0.7178], ["P", 0.8022, 0.9578, 0.4949], ["O", 0.924, 0.4104, 0.0732], ["O", 0.0998, 0.0902, 0.7466], ["P", 0.2248, 0.0866, 0.5019], ["P", 0.8143, 0.4654, 0.0918], ["O", 0.3223, 0.4443, 0.4602], ["Al", 0.8405, 0.5183, 0.5447], ["Al", 0.5295, 0.2137, 0.6442], ["O", 0.3815, 0.2857, 0.3366], ["O", 0.6453, 0.8326, 0.9153], ["O", 0.7314, 0.4445, 0.003], ["O", 0.1844, 0.2847, 0.7716], ["O", 0.734, 0.1452, 0.8736], ["Al", 0.0758, 0.1063, 0.0054], ["O", 0.0426, 0.7515, 0.3648], ["O", 0.4967, 0.6291, 0.1652], ["P", 0.5618, 0.8942, 0.9804], ["Al", 0.0052, 0.991, 0.8041], ["O", 0.8704, 0.0331, 0.7937], ["O", 0.6257, 0.9267, 0.0904], ["O", 0.1306, 0.3688, 0.9755], ["Al", 0.6877, 0.4838, 0.87], ["Al", 0.2281, 0.5351, 0.3868], ["O", 0.6601, 0.1747, 0.6616], ["Al", 0.6341, 0.7298, 0.8135], ["P", 0.1549, 0.9533, 0.1819], ["O", 0.2962, 0.4729, 0.2735], ["O", 0.2707, 0.0044, 0.5969], ["O", 0.1904, 0.1403, 0.9232], ["O", 0.4673, 0.2531, 0.5173], ["O", 0.0386, 0.6582, 0.1218], ["O", 0.2657, 0.7158, 0.7727], ["O", 0.0474, 0.8284, 0.5539], ["O", 0.8163, 0.0242, 0.5952], ["P", 0.865, 0.3678, 0.7455], ["Al", 0.8605, 0.0859, 0.9324], ["O", 0.6993, 0.8003, 0.6986], ["O", 0.8969, 0.7502, 0.6794], ["O", 0.7524, 0.6276, 0.5921], ["O", 0.8384, 0.5993, 0.0949], ["O", 0.9043, 0.9591, 0.4226], ["P", 0.3804, 0.4197, 0.3527], ["O", 0.5321, 0.0059, 0.9251], ["Al", 0.5397, 0.6088, 0.2942], ["Al", 0.6031, 0.1411, 0.9311], ["O", 0.3057, 0.1152, 0.7667], ["Al", 0.9919, 0.3444, 0.9673], ["O", 0.6913, 0.9793, 0.4373], ["Al", 0.6045, 0.0223, 0.3326], ["O", 0.6776, 0.619, 0.3192], ["O", 0.1948, 0.1979, 0.5372], ["O", 0.8813, 0.7926, 0.1701], ["O", 0.4972, 0.4649, 0.3401], ["P", 0.3707, 0.8914, 0.2791], ["O", 0.7896, 0.8225, 0.5202], ["O", 0.3402, 0.0999, 0.4283], ["P", 0.4695, 0.3475, 0.8436], ["O", 0.7054, 0.0409, 0.2349], ["O", 0.7161, 0.6206, 0.8445], ["O", 0.4704, 0.6923, 0.3993], ["O", 0.6326, 0.1386, 0.0719], ["P", 0.4332, 0.195, 0.4159], ["O", 0.9411, 0.393, 0.8426], ["O", 0.796, 0.445, 0.4367], ["Al", 0.2124, 0.3956, 0.8675], ["O", 0.0751, 0.9321, 0.2712], ["O", 0.0017, 0.997, 0.944], ["Al", 0.7805, 0.1275, 0.7189], ["O", 0.1075, 0.6966, 0.9039], ["O", 0.4998, 0.7131, 0.7751], ["O", 0.1778, 0.5257, 0.8041], ["P", 0.0003, 0.633, 0.381], ["O", 0.4852, 0.9462, 0.2824], ["O", 0.1461, 0.007, 0.4456], ["P", 0.3709, 0.7374, 0.4554], ["O", 0.8999, 0.449, 0.6533]]}, "run_times": ["r²SCAN and HSE06 on the channel's crystal in our DFT code (4 atoms): 11 s on 16 vCPUs (Intel Xeon).", "melt, quench and vibrations of the glass with PET-MAD, 6 runs (114 atoms): 1,860 to 2,666 s each on 4 vCPUs (AMD EPYC, Intel Xeon).", "r²SCAN relaxation of the glass in our DFT code, 6 runs (114 atoms): 264 to 468 s each on 16 vCPUs (AMD EPYC, Intel Xeon).", "levels of the glass in our DFT code, once with HSE06 and twice with dielectric-dependent PBE0, 6 runs (114 atoms): 201 to 422 s each on 16 vCPUs (AMD EPYC).", "melt and quench of the insulator on the channel with PET-MAD, 10 runs (297 atoms): 1,258 to 1,915 s each on 16 vCPUs (AMD EPYC).", "r²SCAN relaxation of the stack in our DFT code, 10 runs (387 atoms): 338 to 1,121 s each on 16 vCPUs (AMD EPYC, Intel Xeon)."]}